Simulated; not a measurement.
{"formula": "YZrZn4", "space_group": "Pmmm", "property": "orbital make-up of the electronic states", "method": {"name": "r²SCAN, with Löwdin's projections of the states", "program": "our DFT code", "known_error": "In our tests on 61 crystals, our DFT code and VASP agreed within 0.05 eV on a centre and 1 point on a share nine times in ten, but another choice of orbitals often changes a share by 10 to 60% of itself, and typically moves a centre by 0.1 eV, or by 0.3 for an early metal's d and 0.7 for a metal's p."}, "notes": ["Our DFT code projects the states on free atoms' orbitals, made orthogonal by Löwdin's method, and our own script averages over energy, so counts and shares are approximate.", "A shell's centre is the mean energy of the middle 80% of its filled states, over all its element's atoms, and its marks are the means around their 10% and 90% points. Its count includes its share of the bonds, so a formally empty shell has one too.", "In our tests against measurement (in arXiv:1505.05245 and arXiv:2007.11150), r²SCAN put the d states of Zn and Cd 1.6 to 3.2 eV too high.", "Energies are from the Fermi level, and states are counted down to −17 eV. A shell may have gaps between its marks, so its centre is a mean and needn't be a level. Weight in a distant band can pull a mark far out, and the centre too.", "Densities of states are of both spins, and are converged to about 5%, except beside narrow peaks and in dips. Those at the Fermi level are averaged over about 0.1 eV, so beside a steep edge they take in its tail.", "The rest of the states lies in shells that aren't named, such as most elements' outer s, or in no orbital, as between the atoms. Most metals' empty p shells aren't projected on, so their neighbours' counts and shares take in part of that weight.", "The d shell of Y is wide enough to take in part of the neighbours' states, so its weight in the filled states and at the Fermi level can be too high."], "values": {"filled_shells": {"Y 4d": {"electrons_per_atom": 2.7, "centre_eV": -1.95, "lower_mark_eV": -5.7, "upper_mark_eV": -0.2}, "Zr 4d": {"electrons_per_atom": 3.6, "centre_eV": -1.54, "lower_mark_eV": -5.2, "upper_mark_eV": -0.2}, "Zn 3d": {"electrons_per_atom": 9.9, "centre_eV": -7.19, "lower_mark_eV": -7.6, "upper_mark_eV": -6.7}}, "states_at_the_fermi_level_per_eV_per_atom": 0.67, "mean_states_per_eV_per_atom_in_ranges_from_the_fermi_level": {"−1.5 to 0 eV": 0.68, "−0.3 to 0 eV": 0.84, "0 to 0.3 eV": 0.56, "0 to 1.5 eV": 0.43}, "shares_at_the_fermi_level_percent": {"Zr 4d": 44, "Y 4d": 28, "Zn 3d": 2, "the rest": 26}, "states_at_the_fermi_level_per_eV_per_atom_of_its_element": {"Y 4d": 1.13, "Zr 4d": 1.76, "Zn 3d": 0.019}}, "structure": {"cell": {"a": 3.352, "b": 4.348, "c": 7.544}, "sites": [["Y", "1a", 0, 0, 0], ["Zr", "1g", 0, 0.5, 0.5], ["Zn", "2s", 0.5, 0, 0.3394], ["Zn", "2t", 0.5, 0.5, 0.1747]], "relaxed_in": "r²SCAN", "starting_structure": "a calculated one from the Alexandria database"}, "ground_state": {"method": "r²SCAN", "program": "our DFT code", "energy_above_hull_meV_per_atom": 45, "magnetic_order": "none"}, "notes_on_the_results": {"notes": ["Within 1.5 eV of the Fermi level the density of states, per eV and atom and averaged over about 0.1 eV, is highest (0.87) at −0.20 eV. It stays above half of that from −1.58 to +0.62 eV, which reaches beyond those 1.5 eV. Within 1.5 eV of the Fermi level it is lowest (0.29) at +1.40 eV."]}, "run_times": {"this_property": ["Our DFT code, r²SCAN single point with density of states (6 atoms, 440 k-points, 2,700-point k-mesh for the density of states): 15 s on 16 vCPUs (AMD EPYC)."]}}